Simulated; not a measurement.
{"formula": "MgCrFe2B4", "space_group": "Pmmm", "property": "magnetic moments under pressure", "method": {"name": "r²SCAN, from cells of slightly less and more volume with the shape and atoms relaxed, at 0 K", "program": "dft", "known_error": "In our tests of r²SCAN on three strongly magnetic metals, the net moment's fall with pressure was within 12% of the measured one in two of them, but three times too small in YFe₂, and in 29 crystals whose d ln m/d ln V was 1 or more, another meta-GGA found no magnetic order in half, and typically differed by a factor of two in the rest."}, "notes": ["The remaining notes are on the crystal's structure and ground state.", "r²SCAN puts the magnetic metals Cr, Fe and Co too low in energy beside many of their compounds, so one that has been made can seem unstable, most of all where that element is among its competing phases.", "r²SCAN can give a metal moments that are too large, or that the real one lacks, and can choose the wrong order."], "values": {"log_moment_slope_with_log_volume": 1.9, "hydrostatic_bulk_modulus_GPa": 162}, "structure": {"cell": {"a": 2.868, "b": 2.957, "c": 8.573}, "sites": [["Mg", "1a", 0, 0, 0], ["Cr", "1d", 0.5, 0, 0.5], ["Fe", "2t", 0.5, 0.5, 0.2216], ["B", "2q", 0, 0, 0.2886], ["B", "2r", 0, 0.5, 0.3976]], "relaxed_in": "r²SCAN", "starting_structure": "a calculated one, made by putting other elements into a structure from the Materials Project or the Crystallography Open Database and relaxing it with the learned potential PET-OMat"}, "ground_state": {"method": "r²SCAN", "program": "dft", "energy_above_hull_meV_per_atom": 36, "magnetic_order": "antiferromagnetic"}, "notes_on_the_results": {"notes": ["With 2% less and more volume (steps of 0.02 in ln V), and the shape and atoms relaxed, in the same magnetic order, the pressure changes by +3.41 and −3.09 GPa, which is a bulk modulus of 162 GPa. Each 1% of volume changes a by 0.36%, b by 0.25% and c by 0.39%.", "The integral of the spin density's size, which is 0.73 μB per atom, changes by −3.80% when squeezed and by +3.80% when stretched, so d ln m/d ln V is 1.90.", "The remaining notes are on the crystal's structure and ground state.", "Against the structure on which the magnetic orders were first compared, the lowest one's relaxation shifts atoms by up to 0.04 Å."]}, "run_times": {"this_property": ["r²SCAN relaxation in a fixed cell, 6 runs (16 atoms, 576 k-points, spin-polarised): from 22 s (3 steps) to 38 s (4 steps) on 16 vCPUs (AMD EPYC), summing to 2.7 min."]}}